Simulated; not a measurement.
{"formula": "K2TeCl5", "space_group": "Cmcm", "property": "Bader charges", "method": {"name": "r²SCAN+rVV10, with Bader's analysis of the density", "program": "our DFT code", "known_error": "In our tests on over 100 crystals, our DFT code's and VASP's mean charges of an element differed by 0.01 e in the median, and by about 0.3 e at most, in perchlorates, where our DFT code's match a calculation with all the electrons."}, "notes": ["Sites are numbered by element in the order of the structure's list, and are given only where an element's atoms differ by 0.05 e or more.", "A Bader charge is not an oxidation state: in a salt it's usually smaller, and in an alloy it also counts how the atoms share the space.", "Our own script averages the atoms' charges, and gives any maximum of the density on a bond between two like atoms of a non-metal or metalloid to those atoms.", "Electrons between the atoms, as in an electride, count as an atom's unless the density has a maximum there.", "The values leave out spin–orbit coupling."], "caution": "The crystal's structure or ground state is in some doubt; see the notes after the results.", "structure": {"cell": {"a": 5.992, "b": 14.268, "c": 13.418}, "sites": [["K", "8f", 0, 0.1628, 0.0808], ["Te", "4c", 0, 0.8229, 0.25], ["Cl", "4c", 0, 0.3116, 0.25], ["Cl", "8f", 0, 0.0525, 0.6194], ["Cl", "8f", 0, 0.3028, 0.6043]], "relaxed_in": "r²SCAN+rVV10", "starting_structure": "a calculated one from the Alexandria database"}, "values": {"mean_charges_e": {"K": 0.87, "Te": 1.39, "Cl": -0.63}, "charges_of_unlike_sites_e": {"Cl1": -0.61, "Cl2": -0.59, "Cl3": -0.67}, "mean_basin_volumes_Å3": {"K": 21.5, "Te": 22.4, "Cl": 34.7}}, "ground_state": {"method": "r²SCAN+rVV10", "program": "our DFT code", "energy_above_hull_meV_per_atom": 119, "magnetic_order": "none"}, "notes_on_the_results": {"notes": ["The basins leave out 17% of the cell, where the density is under 0.001 electrons per bohr³.", "The remaining notes are on the crystal's structure and ground state.", "In our runs, under 1% of the halogen-rich crystals that began from a measured structure were metals without moments. So the real crystal may distort, split its valences or take moments, and have a gap, though HSE06 seldom opened one in such a metal's own structure."]}, "run_times": {"this_property": ["Our DFT code, r²SCAN+rVV10 single point with Bader charges (16 atoms, 180 k-points): 23 s on 16 vCPUs (Intel Xeon)."]}}